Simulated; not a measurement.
{"formula": "BaP2O6", "space_group": "P2_12_12_1", "property": "lattice thermal conductivity", "of": {"temperature_K": 300}, "method": {"name": "the phonons' Boltzmann equation with three-phonon, four-phonon and isotope scattering, and wave-like tunnelling between branches, on forces from r²SCAN", "program": "The DFT code, phono3py 4.13 and FourPhonon 1.3, with our own scripts for the force constants", "known_error": "In our test of r²SCAN near 300 K on 44 crystals that are bonded in three dimensions, it lay typically 13% above single crystals' measured values and 50% above polycrystals', and one in ten was off by a factor of 2."}, "notes": ["The conductivity is a mean over directions, for the perfect lattice as it is at 0 K, whether or not that survives to this temperature.", "The force constants were fitted to the forces in 70 randomly displaced supercells, with Born charges found by perturbation theory with r²SCAN.", "The strongest bonds set the cubic forces' share, which says little of a loosely held atom.", "The carriers' medians are weighted by the heat that each mode carries, and that of the free path needn't be the product of the other two. These medians follow whichever modes still carry the heat, so more scattering can raise them.", "The carriers' speed along a direction is only its part that way, and the figures that name no direction are of the mean.", "Branches are counted from the lowest at each wavevector.", "The phonons' mesh has 135 wavevectors, and a listed mode's share of the heat is that of all its equivalent wavevectors together. The modes nearest Γ also stand for the longer waves that the mesh misses, so their shares, and those of the lowest frequencies, depend on the mesh.", "Tunnelling between branches is in the conductivity, and is left out of the shares of the heat and of the medians.", "The grains' walls are taken to scatter every phonon. The values by axis within one grain have the bulk crystal's tunnelling.", "An element's sites are numbered in the order in which the structure lists them.", "Wavevectors q are in the reciprocal axes of the conventional cell.", "The remaining notes are on the crystal's structure and ground state.", "The gap in r²SCAN is typically 20 to 30% too narrow, by our tests."], "structure": {"cell": {"a": 4.511, "b": 8.35, "c": 13.434}, "sites": [["Ba", "4a", 0.0107, 0.0554, 0.124], ["P", "4a", 0.0368, 0.3234, 0.6536], ["P", "4a", 0.0412, 0.9711, 0.3952], ["O", "4a", -0.0003, 0.868, 0.7402], ["O", "4a", 0.0249, 0.882, 0.2994], ["O", "4a", 0.0309, 0.66, 0.8829], ["O", "4a", 0.0384, 0.3814, 0.0127], ["O", "4a", 0.1319, 0.6391, 0.1155], ["O", "4a", 0.1342, 0.9558, 0.9154]], "relaxed_in": "r²SCAN", "starting_structure": "a measured one from the Crystallography Open Database"}, "values": {"conductivity_W_per_m_K": 1.7, "conductivity_by_axis_W_per_m_K": {"a": 2.9, "b": 1.1, "c": 1.1}, "isotopically_pure_conductivity_W_per_m_K": 1.7, "conductivity_in_100_nm_grains_W_per_m_K": 1.5, "conductivity_by_axis_within_one_100_nm_grain_W_per_m_K": {"a": 2.7, "b": 0.95, "c": 0.97}, "frequency_below_which_heat_is_carried_in_100_nm_grains_cm-1": {"50%": 82, "90%": 572}, "percent_of_heat_by_the_lowest_three_branches_in_100_nm_grains": 29, "lattice_thermal_diffusivity_mm2_per_s": 0.88, "isochoric_heat_capacity_MJ_per_m3_K": 1.92, "heat_carriers": {"median_free_path_nm": 4.5, "median_speed_km_per_s": 2.0, "median_lifetime_ps": 3.0, "percent_of_heat_capacity_that_carries_half_the_heat": 3.6}, "heat_carriers_along_the_best_direction": {"median_speed_km_per_s": 1.7, "median_lifetime_ps": 2.0, "percent_of_heat_capacity_that_carries_half_the_heat": 5.6}, "heat_carriers_along_the_worst_direction": {"median_speed_km_per_s": 1.8, "median_lifetime_ps": 4.3, "percent_of_heat_capacity_that_carries_half_the_heat": 0.66}, "frequency_below_which_heat_is_carried_cm-1": {"50%": 74, "90%": 570}, "percent_of_heat_by_frequency_cm-1": {"0 to 100": 61, "100 to 200": 7, "200 to 300": 6, "300 to 400": 6, "400 to 500": 4, "500 to 600": 9, "600 to 700": 1, "700 to 800": 2, "over 800": 4}, "percent_of_heat_by_branch": {"1": 15, "2": 11, "3": 6, "4": 10, "5": 6, "6": 1, "7 to 108": 51}, "modes_that_carry_the_most_heat": [{"branch": 4, "at": "q = (1/9, 0, 0)", "equivalent_wavevectors": 2, "frequency_cm-1": 45, "speed_km_per_s": 4.8, "lifetime_ps": 11, "percent_of_heat": 3.8}, {"branch": 1, "at": "q = (0, 0, 1/3)", "equivalent_wavevectors": 2, "frequency_cm-1": 16, "speed_km_per_s": 1.9, "lifetime_ps": 32, "percent_of_heat": 2.1}, {"branch": 2, "at": "q = (1/9, 1/5, 1/3)", "equivalent_wavevectors": 8, "frequency_cm-1": 39, "speed_km_per_s": 2.6, "lifetime_ps": 6.4, "percent_of_heat": 2.0}, {"branch": 5, "at": "q = (0, 1/5, 1/3)", "equivalent_wavevectors": 4, "frequency_cm-1": 48, "speed_km_per_s": 3.6, "lifetime_ps": 5.9, "percent_of_heat": 2.0}, {"branch": 1, "at": "q = (0, 1/5, 0)", "equivalent_wavevectors": 2, "frequency_cm-1": 14, "speed_km_per_s": 2.0, "lifetime_ps": 29, "percent_of_heat": 1.8}, {"branch": 5, "at": "q = (1/9, 0, 1/3)", "equivalent_wavevectors": 4, "frequency_cm-1": 54, "speed_km_per_s": 4.0, "lifetime_ps": 3.9, "percent_of_heat": 1.7}, {"branch": 4, "at": "q = (1/9, 1/5, 0)", "equivalent_wavevectors": 4, "frequency_cm-1": 55, "speed_km_per_s": 4.0, "lifetime_ps": 4.1, "percent_of_heat": 1.7}, {"branch": 4, "at": "q = (0, 0, 1/3)", "equivalent_wavevectors": 2, "frequency_cm-1": 39, "speed_km_per_s": 3.5, "lifetime_ps": 7.8, "percent_of_heat": 1.6}], "heat_capacity_weighted_anharmonic_linewidth_percent_of_frequency": 2.1, "cubic_forces_at_classical_thermal_displacements_percent_of_harmonic": 13, "four_phonon_percent_of_heat_carrying_phonons_scattering": 12, "tunnelling_percent_of_conductivity": 14}, "ground_state": {"method": "r²SCAN", "program": "dft", "energy_above_hull_meV_per_atom": 0, "magnetic_order": "none"}, "notes_on_the_results": {"notes": ["The conductivity would be 14% higher without four-phonon scattering, and 1% lower in the relaxation-time approximation.", "Our own correction for the longest sound waves, which phono3py's mesh samples poorly, gives 10% of the conductivity.", "Tunnelling isn't calculated again for the mean values without four-phonon scattering, with one isotope of each element and in grains, but is held at 0.24 W/(m K).", "By the fitted force constants, the lowest optical mode at Γ is 32 cm⁻¹, with 52% of its kinetic energy on Ba, 31% on O (10% on O2) and 18% on P; and the lowest mode of the waves that double the cell, at q = (0, 0, 1/2), is 24 cm⁻¹, moving the atoms mostly along b, with 51% of its kinetic energy on Ba, 30% on O and 19% on P. Under 40 cm⁻¹ the fit can be off by tens of cm⁻¹, and can hide a weak instability.", "A separate calculation of its harmonic spectrum, by frozen waves, found no imaginary mode at its own wavevectors."]}, "run_times": {"this_property": ["Drawing of randomly displaced supercells: 2 s on 4 vCPUs (AMD EPYC).", "r²SCAN single point, 74 runs: from 9 s (108 atoms, 2 k-points) to 45 s (180 atoms, 4 k-points) on 16 vCPUs, summing to 25 min.", "r²SCAN DFPT permittivity and Born charges with their ground state (36 atoms, 24 k-points, further k-points of its own for the field's response): 36 s on 16 vCPUs (AMD EPYC).", "phono3py and FourPhonon, phonon Boltzmann transport with three-phonon scattering and randomly sampled four-phonon processes, after a fit of force constants to given forces (36 atoms, 135 three-phonon q-points): 11 min on 16 vCPUs (Intel Xeon).", "Together these used 9.8 vCPU-hours."]}}